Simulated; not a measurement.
{"formula": "Sc3HfP4", "space_group": "Cmmm", "property": "relaxed structure and formation energy", "method": {"name": "r²SCAN", "program": "dft", "known_error": "On compounds other than oxides and halides in our tests, it missed measured formation enthalpies by 0.06 eV per atom and volumes by 1.6% on average. Its competing phases and elements may have used one too. Put on one zero, their energies agreed within 0.13 meV per atom in nine of ten, but about one magnetic run in fifty ended in another state."}, "notes": ["A learned potential took the relaxation's first steps, and DFT finished it. No distortion of lower symmetry was looked for, except any that an order of spins or orbitals brings, so the crystal may be unstable against one.", "The values with spin–orbit coupling rest on a further run, with no atom moved. All the others leave it out.", "The hull is built from a list of measured and predicted phases of these elements, in the same method. Most of those were relaxed by a learned potential and then loosely by DFT, which in a few left the potential's cell as it was.", "In our tests the cohesive energies of 22 transition metals missed by 0.4 eV per atom on average, and a compound carries its elements' errors in proportion.", "The states at the Fermi level are averaged over about 0.1 eV.", "A label such as Sc1 counts that element's sites, in the structure's order.", "The formation energy is relative to hcp Sc (ferromagnetic in r²SCAN, unlike the real metal; the moments lower that metal by about 40 meV per Sc atom), hcp Hf and black P (measured enthalpies usually start from red P or else from white P, which lies higher)."], "structure": {"cell": {"a": 7.486, "b": 10.569, "c": 3.736}, "sites": [["Sc", "2a", 0, 0, 0], ["Sc", "4f", 0.25, 0.25, 0.5], ["Hf", "2b", 0.5, 0, 0], ["P", "4h", 0.2524, 0, 0.5], ["P", "4i", 0, 0.2514, 0]], "relaxed_in": "r²SCAN", "before_relaxation": {"source": "a calculated one from the Alexandria database", "space_group": "Cmmm", "cell": {"a": 7.478, "b": 10.552, "c": 3.738}, "sites": [["Sc", "2a", 0, 0, 0], ["Sc", "4f", 0.25, 0.25, 0.5], ["Hf", "2b", 0.5, 0, 0], ["P", "4h", 0.2517, 0, 0.5], ["P", "4i", 0, 0.2511, 0]]}}, "values": {"formation_energy_eV_per_atom": -1.655, "energy_above_hull_meV_per_atom": 0, "cohesive_energy_eV_per_atom": 5.65, "band_gap_eV": 0.0, "states_at_fermi_level_per_eV_per_atom": 0.2, "unenhanced_sommerfeld_coefficient_mJ_per_K2_per_mol_of_atoms": 0.47, "density_g_per_cm3": 4.91, "volume_Å3_per_atom": 18.48, "magnetic_order": "none", "formation_energy_with_spin_orbit_eV_per_atom": -1.654, "band_gap_with_spin_orbit_eV": 0.0, "states_at_fermi_level_with_spin_orbit_per_eV_per_atom": 0.2, "dimensions_of_bonding": 3, "is_polar": false, "nearest_neighbours_Å": {"Hf–P": 2.63, "Sc–P": 2.64}, "neighbours": {"Sc1": "6 P at 2.66 Å, 10 Sc at 3.74 Å and 2 Hf at 3.74 Å [ScP₆ octahedron]", "Sc2": "6 P at 2.64 Å, 8 Sc at 3.74 Å and 4 Hf at 3.74 Å [ScP₆ octahedron]", "Hf": "6 P at 2.63 Å, 2 Hf at 3.74 Å and 10 Sc at 3.74 Å [HfP₆ octahedron]", "P1": "2 Hf at 2.63 Å and 4 Sc (2 at 2.64 and 2 at 2.66 Å)", "P2": "1 Hf at 2.63 Å and 5 Sc (4 at 2.64 and 1 at 2.66 Å)"}, "lowest_mixture_of_other_formulas": [{"formula": "Sc2HfP3", "space_group": "C2/m", "share_of_atoms": 0.5, "formation_energy_eV_per_atom": -1.633, "structure_is_from": "Alexandria"}, {"formula": "Sc5HfP6", "space_group": "C2/m", "share_of_atoms": 0.5, "formation_energy_eV_per_atom": -1.675, "structure_is_from": "Alexandria"}], "energy_above_that_mixture_meV_per_atom": -1}, "notes_on_the_results": {"notes": ["Through its 6 P, Sc1 shares edges with 10 Sc and 2 Hf, and corners with 6 Hf. Through its 6 P, Sc2 shares edges with 8 Sc and 4 Hf, and corners with 6 Sc (Sc–P–Sc 179°). Through its 6 P, Hf shares edges with 10 Sc and 2 Hf, and corners with 6 Sc.", "Another structure of this formula, one from our own calculations in space group C2/m, lies 1 meV per atom below the crystal, which counts as a tie, and has nearly the same volume.", "The relaxed crystal is itself among the listed phases, one from Alexandria.", "No lower state came from starting with parallel spins."]}, "run_times": {"relaxation_and_ground_state": ["The learned potential PET-MAD, first guess at the structure, which DFT may not use (8 atoms): 14 s on 4 vCPUs (Intel Xeon).", "r²SCAN single point, 5 runs (8 atoms): from 10 s (54 k-points, spin-polarised) to 17 s (600 k-points) on 4 vCPUs, summing to 65 s.", "r²SCAN relaxation (8 atoms, 250 k-points, 4 steps): 6 s on 16 vCPUs (Intel Xeon).", "r²SCAN single point with band energies (8 atoms, 324 k-points, bands at 247 k-points): 8 s on 16 vCPUs (AMD EPYC).", "r²SCAN single point with density of states (8 atoms, 128 k-points, 1,024-point k-mesh for the density of states): 20 s on 4 vCPUs (AMD EPYC).", "r²SCAN+SOC single point with density of states (8 atoms, 128 k-points, 1,024-point k-mesh for the density of states): 18 s on 16 vCPUs (AMD EPYC).", "Together these used 15 vCPU-minutes."]}}